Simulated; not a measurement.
{"property": "core-level binding energies and their shifts (XPS)", "surface": "Ir(111), with a quarter layer of O in fcc hollows (2×2)", "species": "SiH(NMe2)3 (tris(dimethylamino)silane), after a reaction on the surface. Its Si is bonded to 1 O of the surface; 1 of its N is bonded to 1 Ir of the surface. It has rearranged. Within the adsorbate 1 Si–H bond opened and 1 N–H bond formed. Within the slab 3 Ir–O bonds opened and 1 Ir–O bond formed.", "structure_from": "r²SCAN+rVV10 in our DFT code relaxed it, after a search with a learned potential. That search was for the whole adsorbate and met this product on the way, so other products may lie lower, and the barrier to it wasn't calculated. In that functional it lies at -3.77 eV from the clean slab and the free adsorbate.", "series": ["Core levels of the products of the adsorption of the dimethylaminosilanes on Ir(111), with a quarter layer of O in fcc hollows (2×2), changing the number of amino groups", "Core levels of the products of the adsorption of SiH(NMe2)3 on metals with adsorbed O, changing the metal, with its usual cover of O"], "slab": "The slab was cut from the bulk crystal, with 4 atomic layers. The lowest 2 are held at the bulk's places. Here its cell has 64 Ir, 4 O, Si, 19 H, 6 C and 3 N in all, on 1.02 nm², which makes 0.98 of the added species per nm².", "definition": "A binding energy is the energy that takes one electron out of that atom's core shell, with the other electrons relaxed and the nuclei held, as in the main line of an X-ray photoelectron spectrum (XPS). It counts from the Fermi level. For a shift from a gas, the clean face's work function is added. A shift is this line less the other, so that a positive one is a higher binding energy. Its initial-state part is the change in the depth of the shell's Kohn–Sham level without a hole, and its final-state part is the rest, which is negative where the hole is better screened. Satellites, multiplets and vibrations are left out.", "method": "Plane-wave PAW DFT in VASP 6.6.1, in r²SCAN, RPBE and PBEsol, all on that one structure, with a cutoff of 450 eV, real-space projectors, Gaussian smearing of 0.15 eV, a shifted 3×3 mesh, and the Coulomb kernel cut off across the vacuum. The PAW files are Ir, O, Si_GW, H, C and N_GW. Each energy is the difference of two self-consistent total energies, with and without the hole (ΔSCF). The hole is spherical and has no spin, and the rest of the core is frozen. The runs have no spin. The electron goes to the Fermi level. Our own classical correction, for a charge and its mirror image with the calculated dipole, takes out the repulsion of the hole's periodic images. Charges are Bader's, from critic2, and count the hole's own. They're only a rough guide to a shift, since a hole makes its atom's basin swell, and the border between two atoms of one element moves easily. So a species' gain of Bader electrons overstates what the hole draws from the slab, most of all where its atom is bonded to the surface. A bond here is a distance within about 0.4 Å of the sum of two covalent radii. For H that is 0.3 Å, so a line's fragment may be named without an H that bridges to the surface.", "scale": "The calculation gives only differences, so each functional is made to match one measured line of each element, which no shift depends on: Si 2p3/2 at 107.1 eV in SiH4 gas (our estimate from the 107.3 eV that Ozaki et al., 2016 give for Si 2p, which we take for the doublet's centre); N 1s at 405.52 eV in NH3 gas (as given by Jana and Herbert, 2023); C 1s at 290.84 eV in CH4 gas (as given by Wang and Chong, 2025); Ir 4f7/2 at 60.8 eV from the Fermi level in iridium (as given by the X-Ray Data Booklet); O 1s at 539.9 eV in H2O gas (as given by Ozaki et al., 2016).", "known_errors": "Our lab check was on faces of metals, clean and with atoms or small molecules. r²SCAN missed 19 measured shifts of the substrate's own top atoms by 0.07 eV on average, or 20% of their mean size (RPBE by 0.06 eV and PBEsol by 0.06 eV), and by 0.1 at most, and had the right sign in 15 of the 15 of 0.2 eV or more. It missed 34 binding energies by 0.20 eV on average, or 0.05% (RPBE by 0.26 eV and PBEsol by 0.27 eV), and by 0.7 at most. In a change of those from one species or surface to another it missed by 0.29 eV, or 23% of the changes' mean size. That met our own marks. It had no case like this one, with such a species on this sort of substrate, so these values' errors may be larger. On the molecules by which we chose the PAW files, r²SCAN's shifts differed on average from those of all-electron PySCF, whose whole core relaxes, by 0.18 eV for Si (7%; 6 molecules; 0.11 eV in the final-state part alone), 0.04 eV for N (1%; 8 molecules; 0.02 eV in the final-state part alone), 0.05 eV for C (1%; 10 molecules; 0.03 eV in the final-state part alone) and 0.03 eV for O (2%; 8 molecules; 0.05 eV in the final-state part alone). No all-electron calculation has tested the frozen core of Ir. In tests on Al, Cu or Ru, a line moved by 0.02 eV on average and 0.07 at most with the holes twice as far apart, at the same coverage (6 holes, in PBEsol); by 0.01 eV on average and 0.02 at most with a finer k-mesh (6 holes, in PBEsol); by 0.04 eV on average and 0.14 at most with a cutoff of 600 eV and exact projectors (6 holes, in r²SCAN). At the top of a tall species the holes' distance moved one by 0.11 eV. No thicker slab of a metal was tested. No shift of a surface species from a free molecule was checked against measurements, and such a one also has the error of the face's vacuum level. The lines are for this coverage, and include the field of the species in the other cells. In three PBEsol tests outside metals, a quarter of the coverage moved a line by 0.14 to 0.37 eV, or 14 to 27% of the species' change to the vacuum level. A line also depends on its structure: bonds 0.02 Å shorter moved one molecule's Hf 4f by 0.22 eV.", "substrate": {"about": "Its own lines are of a hole in a supercell of 64 atoms of the bulk crystal, at the slab's calculated lattice. The scales' crystals have lattices of their own, so even a pure metal's line can differ a little from the one that sets its scale.", "binding_energy_eV": {"Ir 4f7/2": {"r²SCAN": 60.81, "RPBE": 60.81, "PBEsol": 60.81}}, "clean_face's_work_function_eV": {"r²SCAN": 5.71, "RPBE": 5.47, "PBEsol": 5.73}, "work_function_with_the_species_in_r²SCAN_eV": 3.26}, "lines": [{"line": "Si 2p3/2", "atom": "Si1", "which_is": "Si in C6H19N3Si, bonded to 3 N, and to O of the surface", "atoms_like_it_with_itself": 1, "bond_lengths_ang": {"N": [1.7, 1.8, 1.87], "surface O": [1.57]}, "height_over_the_clean_face's_outermost_heavy_atom_ang": 1.8, "doubt": "With a hole in every cell the work function is under 2 eV, so the species probably draws too many electrons. In one such test, putting the holes twice as far apart cut those by 30%, and the line by 0.11 eV.", "binding_energy_eV": {"r²SCAN": 101.96, "RPBE": 101.94, "PBEsol": 101.84}, "shifts": [{"from": "free SiH(NMe2)3's Si bonded to H and 3 N", "eV": {"r²SCAN": 1.51, "RPBE": 1.34, "PBEsol": 1.49}, "initial-state_part_in_r²SCAN_eV": 3.32, "final-state_part_in_r²SCAN_eV": -1.81}], "in_r²SCAN": {"bader_charge_without_and_with_the_hole_e": [3.07, 2.99], "species'_gain_of_bader_electrons_with_the_hole": 0.6, "correction_for_the_hole's_images_already_included_eV": -0.08}}, {"line": "N 1s", "atom": "N2", "which_is": "N in C6H19N3Si, bonded to 2 C and Si, and to Ir of the surface", "atoms_like_it_with_itself": 1, "bond_lengths_ang": {"C": [1.48, 1.5], "Si": [1.8], "surface Ir": [2.36]}, "height_over_the_clean_face's_outermost_heavy_atom_ang": 1.2, "binding_energy_eV": {"r²SCAN": 399.35, "RPBE": 399.41, "PBEsol": 399.49}, "shifts": [{"from": "free SiH(NMe2)3's N bonded to 2 C and Si", "eV": {"r²SCAN": 1.32, "RPBE": 1.18, "PBEsol": 1.31}, "initial-state_part_in_r²SCAN_eV": 3.91, "final-state_part_in_r²SCAN_eV": -2.59}], "in_r²SCAN": {"bader_charge_without_and_with_the_hole_e": [-1.4, -1.29], "species'_gain_of_bader_electrons_with_the_hole": 0.47, "correction_for_the_hole's_images_already_included_eV": -0.05}}, {"line": "C 1s", "atom": "C3", "which_is": "C in C6H19N3Si, bonded to 3 H and N", "atoms_like_it_with_itself": 6, "bond_lengths_ang": {"H": [1.09, 1.1, 1.1], "N": [1.48]}, "height_over_the_clean_face's_outermost_heavy_atom_ang": 1.7, "binding_energy_eV": {"r²SCAN": 285.61, "RPBE": 285.62, "PBEsol": 285.53}, "shifts": [{"from": "free SiH(NMe2)3's C bonded to 3 H and N", "eV": {"r²SCAN": 0.19, "RPBE": 0.03, "PBEsol": 0.15}, "initial-state_part_in_r²SCAN_eV": 2.46, "final-state_part_in_r²SCAN_eV": -2.27}], "in_r²SCAN": {"bader_charge_without_and_with_the_hole_e": [0.25, -0.8], "species'_gain_of_bader_electrons_with_the_hole": 0.43, "range_of_the_like_atoms'_initial-state_shifts_from_this_one_eV": [-0.27, 0.5], "correction_for_the_hole's_images_already_included_eV": -0.05}}, {"line": "N 1s", "atom": "N4", "which_is": "N in C6H19N3Si, bonded to H, 2 C and Si", "atoms_like_it_with_itself": 1, "bond_lengths_ang": {"H": [1.08], "C": [1.48, 1.49], "Si": [1.87]}, "height_over_the_clean_face's_outermost_heavy_atom_ang": 1.8, "doubt": "With a hole in every cell the work function is under 2 eV, so the species probably draws too many electrons. In one such test, putting the holes twice as far apart cut those by 30%, and the line by 0.11 eV.", "binding_energy_eV": {"r²SCAN": 400.78, "RPBE": 400.83, "PBEsol": 400.83}, "shifts": [{"from": "free SiH(NMe2)3's N bonded to 2 C and Si", "eV": {"r²SCAN": 2.75, "RPBE": 2.6, "PBEsol": 2.65}, "initial-state_part_in_r²SCAN_eV": 4.88, "final-state_part_in_r²SCAN_eV": -2.13}], "in_r²SCAN": {"bader_charge_without_and_with_the_hole_e": [-1.42, -1.31], "species'_gain_of_bader_electrons_with_the_hole": 0.49, "correction_for_the_hole's_images_already_included_eV": -0.07}}, {"line": "N 1s", "atom": "N5", "which_is": "N in C6H19N3Si, bonded to 2 C and Si", "atoms_like_it_with_itself": 1, "bond_lengths_ang": {"C": [1.44, 1.46], "Si": [1.7]}, "height_over_the_clean_face's_outermost_heavy_atom_ang": 3.4, "doubt": "With a hole in every cell the work function is under 2 eV, so the species probably draws too many electrons. In one such test, putting the holes twice as far apart cut those by 30%, and the line by 0.11 eV.", "binding_energy_eV": {"r²SCAN": 399.39, "RPBE": 399.54, "PBEsol": 399.54}, "shifts": [{"from": "free SiH(NMe2)3's N bonded to 2 C and Si", "eV": {"r²SCAN": 1.36, "RPBE": 1.31, "PBEsol": 1.36}, "initial-state_part_in_r²SCAN_eV": 2.63, "final-state_part_in_r²SCAN_eV": -1.27}], "in_r²SCAN": {"bader_charge_without_and_with_the_hole_e": [-1.58, -1.33], "species'_gain_of_bader_electrons_with_the_hole": 0.43, "correction_for_the_hole's_images_already_included_eV": -0.27}}, {"line": "Ir 4f7/2", "atom": "Ir6", "which_is": "surface Ir bonded to 9 Ir, and to N of the species", "atoms_like_it_with_itself": 1, "bond_lengths_ang": {"Ir": "2.68 to 2.76", "species N": [2.36]}, "height_over_the_clean_face's_outermost_heavy_atom_ang": -1.1, "binding_energy_eV": {"r²SCAN": 60.65, "RPBE": 60.63, "PBEsol": 60.65}, "shifts": [{"from": "the substrate's own line", "eV": {"r²SCAN": -0.16, "RPBE": -0.17, "PBEsol": -0.16}, "initial-state_part_in_r²SCAN_eV": -0.2, "final-state_part_in_r²SCAN_eV": 0.04}], "in_r²SCAN": {"bader_charge_without_and_with_the_hole_e": [0.09, -0.07], "correction_for_the_hole's_images_already_included_eV": 0.0}}, {"line": "O 1s", "atom": "O7", "which_is": "surface O bonded to Ir, and to Si of the species", "atoms_like_it_with_itself": 1, "bond_lengths_ang": {"Ir": [2.06], "species Si": [1.57]}, "height_over_the_clean_face's_outermost_heavy_atom_ang": 0.9, "binding_energy_eV": {"r²SCAN": 530.19, "RPBE": 530.23, "PBEsol": 530.39}, "in_r²SCAN": {"bader_charge_without_and_with_the_hole_e": [-1.37, -0.83], "correction_for_the_hole's_images_already_included_eV": -0.04}}], "agreement_of_the_functionals": {"shifts_whose_sign_they_agree_on": 5, "shifts_whose_sign_they_disagree_on": 0, "other_shifts_within_0.1_eV_of_zero_in_one_or_more": 1, "their_mean_span": "0.11 eV, or 9% of the shifts' mean size"}, "clean_face's_top_atoms'_binding_energies_in_r²SCAN_eV": ["O bonded to 3 Ir, 0.0 Å deep: 530.22", "Ir bonded to O and 9 Ir, 1.2 Å deep: 60.71", "Ir bonded to 9 Ir, 1.3 Å deep: 60.08", "Ir bonded to 12 Ir, 3.4 Å deep: 60.88"], "structure": {"about": "In Å, with z along the outward normal. The atoms with lines are numbered, and the rest of the species and the slab's nearest atoms follow.", "cell_ang": [[10.844, 0.0, 0.0], [-5.422, 9.391, 0.0], [0.0, 0.0, 24.0]], "atoms": ["Si1 0.00 0.00 0.00", "N2 -1.63 -0.53 -0.57", "C3 -2.81 0.19 -0.06", "N4 0.18 1.86 0.02", "N5 0.30 -0.47 1.61", "Ir6 -1.63 -0.53 -2.92", "O7 1.14 -0.55 -0.93", "H 0.22 2.07 -1.03", "C 1.14 -1.63 1.87", "C -0.47 -0.06 2.76", "H 1.86 -1.40 2.67", "H 1.69 -1.90 0.98", "H 0.54 -2.49 2.19", "H -1.10 0.80 2.53", "H 0.20 0.23 3.59", "H -1.12 -0.86 3.13", "C -1.73 -1.92 -0.04", "H -0.86 -2.51 -0.33", "H -2.62 -2.39 -0.46", "H -1.82 -1.90 1.05", "H -3.71 -0.35 -0.37", "H -2.88 1.19 -0.50", "H -2.80 0.26 1.03", "C 1.54 2.19 0.53", "C -0.81 2.84 0.55", "H 2.26 1.50 0.09", "H 1.54 2.11 1.61", "H 1.78 3.21 0.21", "H -0.44 3.84 0.33", "H -1.76 2.71 0.04", "H -0.93 2.71 1.62", "Ir 1.09 -0.52 -2.98", "Ir -0.26 1.85 -3.08", "O -7.04 1.02 -1.73", "O 1.08 5.72 -1.70", "Ir -2.95 -2.89 -3.01", "Ir -2.97 1.84 -3.06", "O -9.72 -3.65 -1.71", "Ir -4.30 -0.52 -3.05", "Ir -0.29 -2.89 -3.00", "Ir -1.61 -2.10 -5.17", "Ir -2.95 0.24 -5.19", "Ir -0.25 0.24 -5.18", "Ir 2.43 1.86 -3.00", "Ir 1.11 4.13 -2.98", "Ir -7.01 -0.59 -2.98", "Ir -8.33 -2.87 -2.98", "Ir -1.61 4.13 -3.05"]}, "run_times": ["the ground state of a slab in VASP, in PBEsol and then RPBE and then r²SCAN (97 atoms): 1,796 s on 16 vCPUs (AMD EPYC).", "a core hole of a slab in VASP, in PBEsol and then RPBE and then r²SCAN, 7 runs (97 atoms): 2,358 to 3,407 s each on 16 vCPUs (AMD EPYC, Intel Xeon)."]}